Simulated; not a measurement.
{"formula": "Lu2MoO6", "space_group": "C2/c", "property": "Seebeck coefficient against doping and temperature", "of": {"carriers": "electrons"}, "method": {"name": "Boltzmann equation at a constant relaxation time, on HSE06's bands with spin–orbit coupling, as our own script fitted them to its levels and r²SCAN's", "program": "The DFT code and BoltzTraP2 26.3.1", "known_error": "In our only tests with gaps over 1 eV in r²SCAN, on three oxides and TiCoSb, whose gaps reach 2.2 eV, it fell short of all 14 measured coefficients, typically by a third. Our checks add no k-points between the lines that a note describes, so a value can occasionally be off by several times what they show, above all where many bands cross near an edge, as in a supercell."}, "notes": ["Each mass is that of one parabolic band with as many electrons and the same conductivity or Seebeck coefficient.", "The values without an axis are for grains of all orientations side by side. In so low a symmetry the axes are the conductivity's principal ones, which are found anew at each doping and temperature.", "While one sign of carrier conducts, the coefficient depends on how the relaxation time changes with energy, and not on its length. The second set of values has scattering in proportion to the density of states, which in doped crystals missed measurements by more, nearly always falling short, and sometimes had the wrong sign.", "The highest power factor is sought among the dopings of 10¹⁷ to 10²¹ per cm³ that give the coefficient the carriers' own sign, and leave the Fermi level within 0.5 eV of the gap.", "Doping only moves the Fermi level in the static crystal's bands, which is crude at 10²¹ per cm³. Phonon drag and polarons are left out, and whether the crystal can be so doped or so heated isn't calculated.", "The remaining notes are on the crystal's structure and ground state.", "The gap in r²SCAN is typically 20 to 30% too narrow, by our tests."], "caution": "Some of these results are doubtful; see the notes after them.", "structure": {"cell": {"a": 16.21, "b": 10.865, "c": 5.258, "beta": 108.73}, "sites": [["Lu", "4e", 0, 0.1055, 0.25], ["Lu", "4e", 0, 0.638, 0.25], ["Lu", "8f", 0.1663, 0.1164, 0.8761], ["Mo", "8f", 0.1553, 0.3616, 0.4375], ["O", "8f", 0.0706, 0.2338, 0.58], ["O", "8f", 0.0795, 0.4705, 0.487], ["O", "8f", 0.0913, 0.0207, 0.0793], ["O", "8f", 0.1065, 0.2809, 0.1261], ["O", "8f", 0.2281, 0.2961, 0.7456], ["O", "8f", 0.2384, 0.4493, 0.3623]], "relaxed_in": "r²SCAN", "starting_structure": "a calculated one from the Materials Project"}, "values": {"net_doping_per_cm3": [1e+18, 1e+19, 1e+20, 1e+21], "seebeck_coefficient_microvolt_per_K": {"300 K": [-685, -486, -287, -86], "600 K": [-744, -546, -347, -150], "900 K": [-778, -580, -381, -183]}, "seebeck_coefficient_with_scattering_by_density_of_states_microvolt_per_K": {"300 K": [null, null, null, null], "600 K": [-717, -519, null, null], "900 K": [-757, -558, -360, null]}, "seebeck_coefficient_by_axis_microvolt_per_K": {"best conducting": {"300 K": [-691, -492, -292, -86], "600 K": [-744, -546, -347, -149], "900 K": [-775, -577, -378, -179]}, "second": {"300 K": [null, null, null, null], "600 K": [null, null, null, null], "900 K": [null, null, null, null]}, "third": {"300 K": [null, null, null, null], "600 K": [null, null, null, null], "900 K": [null, null, null, null]}}, "conductivity_over_relaxation_time_1e18_per_ohm_m_s": {"300 K": [null, null, null, 2.3], "600 K": [0.0017, 0.017, 0.17, 1.4], "900 K": [0.0011, 0.011, 0.11, 0.97]}, "conductivity_over_relaxation_time_by_axis_1e18_per_ohm_m_s": {"best conducting": {"300 K": [0.0084, 0.084, 0.82, 6.0], "600 K": [0.0043, 0.043, 0.43, 3.5], "900 K": [0.0029, 0.029, 0.28, 2.5]}, "second": {"300 K": [null, null, null, null], "600 K": [null, null, null, null], "900 K": [null, null, null, null]}, "third": {"300 K": [null, null, null, null], "600 K": [null, null, null, null], "900 K": [null, null, null, null]}}, "fermi_level_above_the_conduction_band_bottom_eV": {"300 K": [-0.16, -0.1, -0.04, 0.03], "600 K": [-0.38, -0.26, -0.14, -0.01], "900 K": [-0.6, -0.43, -0.25, -0.06]}, "conductivity_mass_in_electron_masses": {"300 K": [null, null, null, 12], "600 K": [16, 16, 17, 21], "900 K": [25, 25, 25, 29]}, "seebeck_mass_in_electron_masses": {"300 K": [4.4, 4.4, 4.3, 3.0], "600 K": [3.5, 3.5, 3.4, 3.1], "900 K": [3.0, 3.0, 3.0, 2.8]}, "highest_power_factor_over_relaxation_time_1e10_W_per_m_K2_s": {"300 K": null, "600 K": 3.3, "900 K": 3.3}, "doping_at_that_power_factor_per_cm3": {"300 K": null, "600 K": 6e+20, "900 K": 8e+20}, "seebeck_coefficient_at_that_power_factor_microvolt_per_K": {"300 K": null, "600 K": -199, "900 K": -200}, "gap_of_these_bands_eV": 3.17}, "ground_state": {"method": "r²SCAN", "program": "dft", "energy_above_hull_meV_per_atom": 0, "magnetic_order": "none"}, "notes_on_the_results": {"notes": ["The electrons are so heavy that they may hop rather than move in bands, which the calculation assumes.", "The bands are r²SCAN's, corrected by a fit to HSE06's own levels at 36 k-points. Near the edges the fit misses a point that is left out of it by about 3 meV, on average.", "The bands have a gap of 3.17 eV, against a gap of 1.98 eV in r²SCAN with spin–orbit coupling.", "Within 0.3 eV of their bottom, the conduction bands have minima at the zone-boundary point k = (1, 0, 0) (one valley), at a point near k = (1.08, 0, −0.17) (2 valleys, 0.12 eV higher) and at a point near k = (1.17, 0, −0.39) (2 valleys, 0.30 eV higher). Here k is in the reciprocal axes of the conventional cell. Valleys with a barrier of under 15 meV between them count as one. Where two bands cross, the interpolation can make the crossing look like a valley.", "The sums count the calculated bands' states within 1.2 eV of the band edges, with BoltzTraP2's limit on the Fermi function's argument (fd._FD_XMAX) set to 60. For the second set, our script finds the mean squared velocity at each energy in bins of 0.005 meV, on up to eight randomly shifted k-meshes.", "BoltzTraP2 interpolated the bands from 1,003 k-points that symmetry leaves distinct, and misses further points near the edges by about 1 meV. The crystal's lattice planes lie up to 8.9 Å apart, so each k-point near a band edge was put on a line of 16 across the zone, at right angles to those planes. As a check, the sums were repeated with lines of half as many, with other random shifts. That changes the given tables of Seebeck coefficients and conductivities by 5% or less, with a coefficient's size taken as at least 86 μV/K and at most 500. Any that it changes by over 5%, or doesn't give, is null, as is an axis's coefficient wherever its conductivity is. So is any mass or power factor that rests on one, or itself changes by over 10%, or whose best doping isn't settled.", "The remaining notes are on the crystal's structure and ground state.", "Learned potentials relaxed some other structures of this formula and put them higher, and DFT didn't calculate them, so one may still be lower."]}, "run_times": {"this_property": ["r²SCAN+SOC single point with band energies, 4 runs (36 atoms, 30 k-points): from 39 s (bands at 6 k-points) to 1.7 min (bands at 35 k-points) on 16 vCPUs, summing to 4.6 min.", "Gaussian-process model of a hybrid's correction to the bands, 3 runs: 1 to 2 s each on 4 vCPUs (AMD EPYC), summing to 5 s.", "HSE06+SOC single point with band energies, 5 runs (36 atoms, 12 k-points, bands at 6 k-points, light settings): 5.8 to 21 min each on 8 vCPUs, summing to 72 min.", "r²SCAN+SOC single point with band energies, 23 runs (36 atoms, 30 k-points): from 63 s (bands at 41 k-points) to 9.5 min (bands at 40 k-points) on 16 vCPUs (Intel Xeon), summing to 61 min.", "BoltzTraP2, band interpolation and Boltzmann transport, 2 runs (36 atoms, 19 bands): 18 s (491 irreducible k-points) and 22 s (1,003 irreducible k-points) on 4 vCPUs (Intel Xeon).", "BoltzTraP2, band interpolation and search for valleys (36 atoms, 19 bands, 80 irreducible k-points): 3 s on 4 vCPUs (Intel Xeon).", "Together these used 27 vCPU-hours."]}}